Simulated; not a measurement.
{"formula": "Hf2Ti3P2", "space_group": "C2/m", "property": "Bader charges", "method": {"name": "r²SCAN, with Bader's analysis of the density", "program": "our DFT code", "known_error": "In our tests on over 100 crystals, our DFT code's and VASP's mean charges of an element differed by 0.01 e in the median, and by about 0.3 e at most, in perchlorates, where our DFT code's match a calculation with all the electrons."}, "notes": ["Sites are numbered by element in the order of the structure's list, and are given only where an element's atoms differ by 0.05 e or more.", "A Bader charge is not an oxidation state: in a salt it's usually smaller, and in an alloy it also counts how the atoms share the space.", "Our own script averages the atoms' charges, and gives any maximum of the density on a bond between two like atoms of a non-metal or metalloid to those atoms.", "Electrons between the atoms, as in an electride, count as an atom's unless the density has a maximum there.", "The values leave out spin–orbit coupling."], "caution": "The crystal's structure or ground state is in some doubt; see the notes after the results.", "values": {"mean_charges_e": {"Hf": 0.96, "Ti": 0.77, "P": -2.11}, "charges_of_unlike_sites_e": {"Ti1": 0.82, "Ti2": 0.74}, "mean_basin_volumes_Å3": {"Hf": 17.2, "Ti": 13.0, "P": 21.1}}, "structure": {"cell": {"a": 9.885, "b": 3.546, "c": 7.093, "beta": 111.55}, "sites": [["Hf", "4i", 0.3586, 0, 0.1985], ["Ti", "2a", 0, 0, 0], ["Ti", "4i", 0.1259, 0, 0.4464], ["P", "4i", 0.3399, 0, 0.7849]], "relaxed_in": "r²SCAN", "starting_structure": "a calculated one from the Alexandria database"}, "ground_state": {"method": "r²SCAN", "program": "our DFT code", "energy_above_hull_meV_per_atom": 67, "magnetic_order": "antiferromagnetic", "kind_of_order_is_decided_in_this_method": false}, "notes_on_the_results": {"notes": ["The remaining notes are on the crystal's structure and ground state.", "The magnetic order is undecided, since the lowest states are too close to rank with confidence. DFT often gives a metal weak moments that the real one lacks, so this one's may not be real."]}, "run_times": {"this_property": ["Our DFT code, r²SCAN single point with Bader charges (14 atoms, 400 k-points, spin-polarised): 3.1 min on 16 vCPUs (Intel Xeon)."]}}